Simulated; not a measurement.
{"formula": "Tl3LaSm2S6", "space_group": "C2/m", "property": "Bader charges", "method": {"name": "r²SCAN+rVV10, with Bader's analysis of the density", "program": "our DFT code", "known_error": "In our tests on ten compounds of lanthanides with 4f in the core, our DFT code's charge on the lanthanide was 0.03 to 0.08 e higher than VASP's, and no other element's differed by more."}, "notes": ["A Bader charge is not an oxidation state: in a salt it's usually smaller, and in an alloy it also counts how the atoms share the space.", "Our own script averages the atoms' charges, and gives any maximum of the density on a bond between two like atoms of a non-metal or metalloid to those atoms.", "The values leave out spin–orbit coupling.", "The remaining notes are on the crystal's structure and ground state.", "Sm is calculated as trivalent, with its 4f electrons held in the core, so their moment and levels are left out. Its PAW file is pslibrary's, regenerated with an added f projector that was set by agreement with VASP.", "Sm's empty 4f level may really lie below the conduction band, and narrow the gap.", "The gap in r²SCAN+rVV10 is typically 20 to 30% too narrow, by our tests.", "The ground state's values with spin–orbit coupling are our DFT code's without it, plus the changes that VASP finds in r²SCAN, since our DFT code can't add it with our PAW files that hold 4f electrons in the core."], "values": {"mean_charges_e": {"Tl": 0.61, "La": 1.9, "Sm": 1.94, "S": -1.27}, "mean_basin_volumes_Å3": {"Tl": 30.5, "La": 21.1, "Sm": 17.9, "S": 30.3}}, "structure": {"cell": {"a": 7.17, "b": 12.415, "c": 7.79, "beta": 107.85}, "sites": [["Tl", "2a", 0, 0, 0], ["Tl", "4g", 0, 0.334, 0], ["La", "2d", 0, 0.5, 0.5], ["Sm", "4h", 0, 0.1666, 0.5], ["S", "4i", 0.2272, 0, 0.7045], ["S", "8j", 0.2395, 0.3293, 0.7065]], "relaxed_in": "r²SCAN+rVV10", "starting_structure": "a calculated one from the Alexandria database"}, "ground_state": {"method": "r²SCAN+rVV10", "program": "our DFT code", "energy_above_hull_meV_per_atom": 5, "magnetic_order_without_4f_moments": "none"}, "run_times": {"this_property": ["Our DFT code, r²SCAN+rVV10 single point with Bader charges (12 atoms, 135 k-points): 14 s on 16 vCPUs (Intel Xeon)."]}}